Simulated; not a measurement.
{"formula": "Fe4Ti2O9", "space_group": "P-1", "property": "refractive index and optical absorption", "method": {"name": "r²SCAN+U by independent particles, moved to HSE06's gap, without excitons, local fields, phonons or spin–orbit coupling", "program": "dft", "known_error": "We have no test on magnets, and in our tests on 54 other crystals with direct gaps over 1.2 eV, it missed the refractive index measured below the gap by 3% on average."}, "notes": ["In a magnet one shift for all transitions is crude, and those within an ion's own shell, which colour many such crystals, are missing.", "The onsets share the error of HSE06's gap. In our tests on 44 magnetic insulators of 3d metals, HSE06 missed the measured gap, mostly an edge of absorption, by 0.7 eV on average, and was usually too wide.", "Coordinates of k are in the reciprocal axes of the conventional cell.", "The remaining notes are on the crystal's structure and ground state.", "In our tests on oxides, the gap in r²SCAN with a U missed measured ones by 0.5 eV on average, and was about as often too wide as too narrow.", "r²SCAN+U can choose the wrong magnetic order, or give one to a crystal that really has none."], "caution": "Some of these results are doubtful; see the notes after them.", "values": {"refractive_index_at_long_wavelengths": 2.45, "electronic_permittivity": 5.98, "refractive_index_at_589_nm": 2.24, "refractive_index_at_589_nm_by_polarisation": {"at 47° from c": 1.95, "at 39° from a": 2.3, "at 46° from c": 2.44}, "birefringence_at_long_wavelengths": 0.251, "birefringence_at_589_nm": 0.494, "abbe_number": null, "onset_of_direct_absorption_at_1_per_μm_eV": 1.52, "onset_above_band_gap_eV": 0.03, "onset_of_direct_absorption_at_10_per_μm_eV": 1.7, "direct_absorption_at_589_nm_per_μm": 2.3, "efficiency_of_an_ideal_solar_cell_0.5_μm_thick_by_direct_absorption_percent": 29.9}, "structure": {"cell": {"a": 5.083, "b": 5.449, "c": 11.671, "alpha": 97.22, "beta": 102.28, "gamma": 90.05}, "sites": [["Fe", "2i", 0.0527, 0.339, 0.0984], ["Fe", "2i", 0.1148, 0.8315, 0.2357], ["Fe", "2i", 0.2791, 0.9967, 0.575], ["Fe", "2i", 0.3768, 0.6788, 0.7603], ["Ti", "2i", 0.2211, 0.5164, 0.4288], ["Ti", "2i", 0.4581, 0.1619, 0.9023], ["O", "2i", 0.0577, 0.8455, 0.395], ["O", "2i", 0.1189, 0.9181, 0.8303], ["O", "2i", 0.1307, 0.6324, 0.6002], ["O", "2i", 0.2014, 0.6887, 0.0723], ["O", "2i", 0.236, 0.406, 0.8328], ["O", "2i", 0.2979, 0.4848, 0.2784], ["O", "2i", 0.3976, 0.1814, 0.0573], ["O", "2i", 0.4473, 0.2659, 0.4934], ["O", "2i", 0.4686, 0.9891, 0.2587]], "relaxed_in": "r²SCAN+U (U = 2.5 eV on Fe and 1.4 eV on Ti)", "starting_structure": "a calculated one from the Materials Project"}, "ground_state": {"method": "r²SCAN+U", "program": "dft", "energy_above_hull_meV_per_atom": 18, "magnetic_order": "ferrimagnetic"}, "notes_on_the_results": {"notes": ["Every transition is moved up by 0.51 eV, which makes the least direct gap 1.52 eV, as in HSE06. The band gap in HSE06 is 1.49 eV, and without phonons nothing is absorbed between the two.", "The transition across r²SCAN+U's least direct gap, at a point near k = (0, 0.4, 0.23), is weak: its Kane energy 2|p|²/m is 0.05 eV, as a mean over polarisations. That is summed over the 2 transitions within about 0.03 eV of the lowest. No transition at that point up to 3.0 eV higher has a mean Kane energy of 1 eV.", "Some polarisation reaches 1 per μm at 1.52 eV, and at 1.69 eV all of them do, a spread of 0.17 eV. The first polarisation lies at 41° from c and the last at 43° from b, 84° apart.", "Up to 9 eV, the mean ε₂, smoothed by 0.1 eV, has peaks of 3.0 at 1.8 eV, 5.2 at 5.2 eV and 5.3 at 7.8 eV.", "Light of 589 nm lies above the direct gap, so the index there is the real part of a complex one, which we haven't tested and which can change fast with the wavelength. The mean index rises by 0.2680 from 656 to 486 nm, for an Abbe number of 4.6, which doesn't count, since the crystal absorbs at or near those wavelengths.", "Sunlight (AM1.5G) offers 29.4 mA/cm² above the band gap of 1.49 eV, of which a film 500 nm thick on a mirror, with no reflection at its front, absorbs 27.3. With only the radiative loss of a perfect absorber with that gap, a film's efficiency would be 29.9%."]}, "run_times": {"this_property": ["HSE06 single point with band energies (30 atoms, 24 k-points, bands at 6 k-points, spin-polarised): 4.4 min on 16 vCPUs (Intel Xeon).", "r²SCAN+U single point with independent-particle optics (30 atoms, 160 k-points, 285 bands, k·p interpolation between the k-points, spin-polarised): 4.3 min on 16 vCPUs (Intel Xeon).", "r²SCAN+U single point with independent-particle optics (30 atoms, 160 k-points, 1 k-point for the optics, 97 empty bands, spin-polarised): 3.8 min on 16 vCPUs (AMD EPYC).", "Together these used 3.3 vCPU-hours."]}}